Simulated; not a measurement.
{"formula": "CaMgIrSn", "space_group": "Cmc2_1", "property": "Mössbauer parameters", "of": {"nucleus": "193Ir"}, "method": {"name": "r²SCAN", "program": "dft", "known_error": "These runs use's own PAW data, which differ from the ground state's."}, "notes": ["Spin–orbit coupling is left out, which can move the gradients at and beside Ir and Sn. In our tests it moved some heavy elements' by next to nothing, and Bi's in Bi₂Se₃ by over half."], "values": {"sites": {"Ir": {"isomer_shift_mm_per_s": 0.53, "quadrupole_splitting_mm_per_s": 3.48, "Vzz_1e21_V_per_m2": 22.6, "asymmetry": 0.02, "Vzz_axis": "at 43° to its shortest bond (to Mg)"}}}, "structure": {"cell": {"a": 4.376, "b": 10.303, "c": 7.753}, "sites": [["Ca", "4a", 0, 0.0628, 0], ["Mg", "4a", 0, 0.3432, 0.187], ["Ir", "4a", 0, 0.2175, 0.4923], ["Sn", "4a", 0, 0.3475, 0.7974]], "relaxed_in": "r²SCAN", "starting_structure": "a guess, made by putting other elements into another crystal's structure, and relaxing or resizing it with learned potentials"}, "ground_state": {"method": "r²SCAN", "program": "dft", "energy_above_hull_meV_per_atom": 0, "magnetic_order": "none"}, "notes_on_the_results": {"notes": ["The parameters are for atoms at rest. Velocities are for the γ ray of 73 keV. The splitting has the sign of eQVzz, for the ground level's tabulated quadrupole moment Q of +751 mb (Stone, IAEA, INDC(NDS)-0833, 2021).", "By Löwdin's projections in the DFT code, Ir's d orbitals hold 8.48 electrons, and dxy + dx²−y² − (dxz + dyz)/2 − dz² is −0.15, with z along the axis of Vzz. These counts move charge from anions to cations, so they compare only between sites with like neighbours, and to about 0.03 electron. A positive imbalance makes Vzz more positive, but uneven p orbitals, which aren't counted, often outweigh it.", "The isomer shift is against Ir metal, from the density at the nucleus by a straight line that is fitted to the measured shifts of 7 sites. So few sites make the known error itself unsure, and five of them are complex ions, which we calculated in salts of our own choice."]}, "run_times": {"this_property": ["r²SCAN single point with electric field gradients (8 atoms, 2,240 k-points): 4.7 min on 4 vCPUs (Intel Xeon).", "r²SCAN single point with electric field gradients on a coarser k-mesh as a check (8 atoms, 1,024 k-points): 71 s on 4 vCPUs (Intel Xeon).", "r²SCAN single point (8 atoms, 540 k-points): 38 s on 4 vCPUs (AMD EPYC).", "Together these used 26 vCPU-minutes."]}}